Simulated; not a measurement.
{"formula": "TlLuTe2", "space_group": "R-3m", "property": "point defect", "of": {"defect": "Tl on Te's site"}, "method": {"name": "HSE06 supercell at one k-point, with the atoms held where r²SCAN+rVV10 left them after a search in PBEsol, and corrected for its size", "program": "VASP 6.6.1, with our DFT code for the band gap and the permittivities, and pydefect 0.10.1 for the correction"}, "notes": ["Charges from +3 to −3 were calculated, in a supercell of 48 atoms whose images lie 12.1 Å apart. There, at one mean-value k-point, away from Γ, VASP relaxed 23 defect structures with PBEsol, and then, with r²SCAN+rVV10, the best at each charge that the defect held. A relaxation stops, often at its first step in the second functional, once it is predicted to gain under 4 meV more in the first or 8 meV in the second, and that gain is counted. One that runs out of steps may have up to 50 meV left. The size correction (after Kumagai and Oba) uses a static permittivity of 19 to 23 by axis.", "Each charge's spin was chosen at a k-point that splits degenerate levels, and in PBEsol unless another came close there, so a higher one may be the true one. Only the nearest neighbours are listed, so longer bonds may be left out.", "The remaining notes are on the crystal's structure and ground state.", "Without spin–orbit coupling, a narrow gap in r²SCAN+rVV10 of a compound of Sb, Te, Hg or Tl can be too wide as well as too narrow.", "With spin–orbit coupling a gap in r²SCAN+rVV10 is usually too narrow, so it needn't be nearer the real one than the gap without."], "values": {"host_band_gap_eV": 0.96}, "structure": {"cell": {"a": 4.336, "c": 24.289}, "sites": [["Tl", "3a", 0, 0, 0], ["Lu", "3b", 0, 0, 0.5], ["Te", "6c", 0, 0, 0.2369]], "relaxed_in": "r²SCAN+rVV10", "starting_structure": "a calculated one from the Materials Project"}, "ground_state": {"method": "r²SCAN+rVV10", "program": "our DFT code", "energy_above_hull_meV_per_atom": 0, "magnetic_order": "none"}, "notes_on_the_results": {"notes": ["VASP then ran HSE06 on five of the defect's structures and on the perfect cell, with the atoms held. Those are the states that were stable in r²SCAN or might become so, and the hybrid hasn't tested any other charge. The valence-band top is the perfect cell's highest level, moved by r²SCAN's step from its k-point to the true top, and the gap of 1.0 eV is HSE06's by our DFT code. These values leave out spin–orbit coupling, which narrows the ground state's gap by 0.14 eV.", "As the Fermi level rises through the gap, the defect's charge seems to go from 0 to −1, then −3. (0/−1) isn't settled, and came out 0.43 eV above the valence-band top and 0.53 eV below the conduction-band bottom. (−1/−3) isn't settled: at a charge of −2, the search for a trapped hole found only one that has at most a quarter of its orbital on any one atom, and whose depth this method can't give. Such a carrier can still be a small polaron that one atom shares with its neighbours. By r²SCAN or r²SCAN+rVV10, with the self-interaction taken out, most that we examined had over two thirds of their orbital on seven atoms. Whatever that state's energy, the charges −1 and −3 cross 0.73 eV above the valence-band top and 0.24 eV below the conduction-band bottom. The charge of −1 may not be stable at all, since the state at a charge of −2 may lie lower. No positive state was found to be stable in the gap (though the crossing (+1/0) lies only 0.01 eV inside the valence band).", "Counting from the valence-band top, the study from r²SCAN+rVV10's energies, in the same gap, has (0/−1) at 0.31 eV; (−1/−3) unsettled at 0.60 eV. Not all of that study's levels are settled.", "At a charge of −3, it has 3 Lu at 2.95 Å and 3 Tl at 3.03 Å, where Te had 3 Lu at 3.03 Å and 3 Tl at 3.43 Å. At a charge of −1, with two unpaired electrons, it has 3 Lu at 3.08 Å and 3 Tl at 3.12 Å, where Te had 3 Lu at 3.03 Å and 3 Tl at 3.43 Å. At a charge of 0, with three unpaired electrons and 33% of the atoms' spin on one Tl, it has 3 Lu at 3.20 Å and 3 Tl at 3.22 Å, where Te had 3 Lu at 3.03 Å and 3 Tl at 3.43 Å."], "on_the_method": {"known_error": "This sort of defect wasn't checked systematically, but donors' levels deeper than 0.1 eV were 0.3 eV from measured ones on average, and anion vacancies' 0.5 eV."}}, "run_times": {"this_property": ["Our DFT code, r²SCAN single point, 2 runs (4 atoms): 6 s (81 k-points) and 7 s (338 k-points) on 4 vCPUs.", "Our DFT code, r²SCAN single point with band energies, 2 runs (4 atoms, 196 k-points): 7 s (bands at 14 k-points) and 10 s (bands at 99 k-points) on 4 vCPUs.", "Our DFT code, HSE06 single point with band energies (4 atoms, 108 k-points, bands at 3 k-points): 43 s on 16 vCPUs (Intel Xeon).", "Our DFT code, r²SCAN single point with band energies (4 atoms, 196 k-points, bands at 4 k-points): 11 s on 4 vCPUs (Intel Xeon).", "Our DFT code, r²SCAN DFPT Γ-point phonons, permittivity and Born charges with their ground state (4 atoms, 108 k-points, 256-point k-mesh for the density and further k-points of its own for the field's response): 3.2 min on 4 vCPUs (Intel Xeon).", "pydefect, finite-size charge corrections, 34 runs: 2 to 3 s each on 4 vCPUs (AMD EPYC), summing to 83 s.", "Its runs, timed or not, include those on the perfect crystal, and the semilocal search for the defect's structures."]}}